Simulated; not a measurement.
{"formula": "Y2Pt3Al5", "space_group": "Cmc2_1", "property": "plasma frequency and Fermi velocity", "method": {"name": "r²SCAN", "program": "The DFT code and BoltzTraP2 26.3.1", "known_error": "In our tests on 28 metals, its plasma frequencies missed the measured ones by 13% in the median and were mostly too high, most of all in the magnets Fe and FeSn, at 1.7 and 2.6 times the measured."}, "notes": ["BoltzTraP2 interpolated the bands from 125 irreducible k-points. The sums over the Fermi surface are at 300 K, without spin–orbit coupling. The plasma frequency is Drude's, unscreened. All electrons are taken to have one mean free path λ, which isn't calculated. Correlations that make electrons heavier are left out."], "structure": {"cell": {"a": 4.294, "b": 25.004, "c": 6.72}, "sites": [["Y", "4a", 0, 0.0188, 0], ["Y", "4a", 0, 0.3253, 0.034], ["Pt", "4a", 0, 0.1078, 0.7434], ["Pt", "4a", 0, 0.2734, 0.5527], ["Pt", "4a", 0, 0.4492, 0.7828], ["Al", "4a", 0, 0.1009, 0.3558], ["Al", "4a", 0, 0.2065, 0.8486], ["Al", "4a", 0, 0.2121, 0.2498], ["Al", "4a", 0, 0.3739, 0.506], ["Al", "4a", 0, 0.4457, 0.1717]], "relaxed_in": "r²SCAN", "starting_structure": "a calculated one from the Alexandria database"}, "values": {"plasma_frequency_eV": 3.52, "rms_fermi_velocity_1e5_m_per_s": 4.6, "resistivity_times_mean_free_path_1e-16_ohm_m2": 19.3, "lowest_plasma_frequency_eV": 1.66, "highest_plasma_frequency_eV": 5.2, "resistivity_times_mean_free_path_along_best_axis_1e-16_ohm_m2": 9.28, "resistivity_times_mean_free_path_along_worst_axis_1e-16_ohm_m2": 77.6}, "ground_state": {"method": "r²SCAN", "program": "dft", "energy_above_hull_meV_per_atom": 30, "magnetic_order": "none"}, "notes_on_the_results": {"notes": ["The plasma frequency is 5.20 eV along a, 2.73 along c and 1.66 along b, with a root mean square of 3.52. On their own k-mesh, these sums have 0.41 states per eV and atom at the Fermi level.", "The resistivity times λ is 9.28 × 10⁻¹⁶ Ω m² along a, 28.7 along c and 77.6 along b, with a harmonic mean of 19.3."]}, "run_times": {"this_property": ["r²SCAN single point with band energies, 3 runs (20 atoms, 120 k-points): from 14 s (bands at 62 k-points) to 90 s (bands at 320 k-points) on 16 vCPUs, summing to 2.0 min.", "BoltzTraP2, band interpolation and Boltzmann transport, 2 runs (20 atoms, 12 bands): 3 s (62 irreducible k-points) and 3 s (125 irreducible k-points) on 4 vCPUs (AMD EPYC).", "Together these used 33 vCPU-minutes."]}}